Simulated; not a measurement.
{"formula": "Cs3Pa2Se5F2", "space_group": "I4/mmm", "property": "orbital make-up of the electronic states", "method": {"name": "r²SCAN+rVV10, with Löwdin's projections of the states", "program": "our DFT code", "known_error": "In our tests on 61 crystals, our DFT code and VASP agreed within 0.05 eV on a centre and 1 point on a share nine times in ten, but another choice of orbitals often changes a share by 10 to 60% of itself, and typically moves a centre by 0.1 eV, or by 0.3 for an early metal's d and 0.7 for a metal's p."}, "notes": ["Our DFT code projects the states on free atoms' orbitals, made orthogonal by Löwdin's method, and our own script averages over energy, so counts and shares are approximate.", "A shell's centre is the mean energy of the middle 80% of its filled states, over all its element's atoms, and its marks are the means around their 10% and 90% points. Its count includes its share of the bonds, so a formally empty shell has one too.", "What a shell has below the lowest energy that is counted, as in the 2s bands of N, O and F, is left out, so its count can be short.", "Energies are from the Fermi level, and states are counted down to −12 eV, or −17 for Cs 5p. A shell may have gaps between its marks, so its centre is a mean and needn't be a level. Weight in a distant band can pull a mark far out, and the centre too.", "In reality the 5f states of Pa are much changed by spin–orbit coupling and by correlation, which are left out, so their figures are only a rough guide.", "Densities of states are of both spins, and are converged to about 5%, except beside narrow peaks and in dips. Those at the Fermi level are averaged over about 0.1 eV, so beside a steep edge they take in its tail.", "The empty d shell of Cs isn't projected on, though those of Ca, Sr and Ba are. So the other atoms' figures take in part of that weight, and can read up to about a fifth higher than they would beside one of those three.", "Most metals' empty p shells aren't projected on, so their neighbours' counts and shares take in part of that weight.", "The d shell of Pa is wide enough to take in part of the neighbours' states, so its weight in the filled states and at the Fermi level can be too high.", "These states are calculated without spin–orbit coupling, which would split Cs 5p and Se 4p.", "The remaining notes are on the crystal's structure and ground state.", "Few compounds of Pa have been made, so a missing competing phase is likelier than usual.", "A partly filled 5f shell has several states in r²SCAN, and a calculation can end in one that is up to 0.1 eV per atom above the lowest, with another gap and another ranking of the magnetic orders.", "r²SCAN puts the filled 5f levels of protactinium too high and the empty ones too low, which can close a gap.", "r²SCAN+rVV10 can give a metal moments that are too large, or that the real one lacks, and can choose the wrong order."], "caution": "The crystal's structure or ground state is in some doubt; see the notes after the results.", "structure": {"cell": {"a": 5.604, "c": 25.772}, "sites": [["Cs", "2a", 0, 0, 0], ["Cs", "4e", 0, 0, 0.1961], ["Pa", "4e", 0, 0, 0.393], ["Se", "2b", 0, 0, 0.5], ["Se", "8g", 0, 0.5, 0.1103], ["F", "4e", 0, 0, 0.3096]], "relaxed_in": "r²SCAN+rVV10", "starting_structure": "a calculated one from the Alexandria database"}, "values": {"filled_shells": {"Cs 5p": {"electrons_per_atom": 6.0, "centre_eV": -9.3, "lower_mark_eV": -9.7, "upper_mark_eV": -8.6}, "Pa 6d": {"electrons_per_atom": 2.0, "centre_eV": -3.73, "lower_mark_eV": -6.7, "upper_mark_eV": -2.5}, "Pa 5f": {"electrons_per_atom": 1.7, "centre_eV": -1.83, "lower_mark_eV": -4.6, "upper_mark_eV": 0.0}, "Se 4p": {"electrons_per_atom": 4.6, "centre_eV": -2.69, "lower_mark_eV": -4.0, "upper_mark_eV": -1.7}, "F 2p": {"electrons_per_atom": 5.5, "centre_eV": -6.7, "lower_mark_eV": -7.0, "upper_mark_eV": -6.5}}, "states_at_the_fermi_level_per_eV_per_atom": 0.93, "mean_states_per_eV_per_atom_in_ranges_from_the_fermi_level": {"−1.5 to 0 eV": 0.13, "−0.3 to 0 eV": 0.28, "0 to 0.3 eV": 0.27, "0 to 1.5 eV": 1.28}, "shares_at_the_fermi_level_percent": {"Pa 5f": 100}, "states_at_the_fermi_level_per_eV_per_atom_of_its_element": {"Pa 6d": 0.004, "Pa 5f": 5.56, "Se 4p": 0.001, "F 2p": 0.0}}, "ground_state": {"method": "r²SCAN+rVV10", "program": "our DFT code", "energy_above_hull_meV_per_atom": 34, "magnetic_order": "antiferromagnetic", "kind_of_order_is_decided_in_this_method": false}, "notes_on_the_results": {"notes": ["Within 1.5 eV of the Fermi level the density of states, per eV and atom and averaged over about 0.1 eV, is highest (3.00) at +0.90 eV. It stays above half of that from +0.73 to +1.13 eV. Unaveraged, it is under 0.002, as in a gap or a very light band, from about −1.03 to −0.03 eV.", "The remaining notes are on the crystal's structure and ground state.", "The ground state's moments on protactinium are the spins alone, without the orbital moments that spin–orbit coupling brings. The real moments on protactinium, and their order, may be quite different, or they may vanish.", "The magnetic order is undecided, since the lowest states are too close to rank with confidence."]}, "run_times": {"this_property": ["Our DFT code, r²SCAN+rVV10 single point with density of states (24 atoms, 5×5×5 k-mesh, 9×9×9 k-mesh for the density of states, spin-polarised): 4.4 min on 16 vCPUs (Intel Xeon)."]}}